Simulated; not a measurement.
{"formula": "BiGaCrO5", "space_group": "C2/c", "property": "relaxed structure and formation energy", "method": {"name": "r²SCAN+U (U = 1 eV on Cr)", "program": "dft", "known_error": "On oxides and halides with a U in our tests, it missed measured formation enthalpies by 0.03 eV per atom and volumes by 1% on average. Its competing phases and elements may have used one too. Put on one zero, their energies agreed within 0.13 meV per atom in nine of ten, but about one magnetic run in fifty ended in another state."}, "notes": ["A learned potential took the relaxation's first steps, and DFT finished it. No distortion of lower symmetry was looked for, except any that an order of spins or orbitals brings, so the crystal may be unstable against one.", "The values with spin–orbit coupling rest on a further run, with no atom moved and the spins started along c. All the others leave it out. In our tests on four compounds of Pb, formation energies lay 0.12 eV per atom below measured enthalpies on average without the coupling, and 0.03 below with it.", "The hull is built from a list of measured and predicted phases of these elements, in the same method. Most of those were relaxed by a learned potential and then loosely by DFT, which in a few left the potential's cell as it was.", "The energies of the metals with a U, and of O₂, F₂ and Cl₂, each have a shift that is fitted to measured formation enthalpies.", "The states at the Fermi level are averaged over about 0.1 eV.", "A label such as O1 counts that element's sites, in the structure's order.", "Our list of phases has no other structure of this formula, so none was compared.", "r²SCAN+U can choose the wrong magnetic order, or give one to a crystal that really has none."], "caution": "Some of these results are doubtful; see the notes after them.", "values": {"formation_energy_eV_per_atom": -1.833, "energy_above_hull_meV_per_atom": 92, "band_gap_eV": 0.0, "states_at_fermi_level_per_eV_per_atom": 0.17, "unenhanced_sommerfeld_coefficient_mJ_per_K2_per_mol_of_atoms": 0.4, "density_g_per_cm3": 7.07, "volume_Å3_per_atom": 12.06, "magnetic_order": "ferromagnetic", "kind_of_order_is_decided_in_this_method": true, "net_moment_μB_per_formula_unit": 2.0, "formation_energy_with_spin_orbit_eV_per_atom": -1.769, "band_gap_with_spin_orbit_eV": 0.0, "states_at_fermi_level_with_spin_orbit_per_eV_per_atom": 0.17, "dimensions_of_bonding": 3, "is_polar": false, "nearest_neighbours_Å": {"Ga–O": 1.83, "Cr–O": 1.85, "Bi–O": 2.39}, "neighbours": {"Bi": "7 O at 2.39 to 2.50 Å", "Ga": "4 O at 1.83 Å [GaO₄ tetrahedron, angles 98 to 116°]", "Cr": "6 O (2 at 1.85, 2 at 1.95 and 2 at 1.97 Å) [CrO₆ octahedron, angles 85 to 95°]", "O1": "2 Cr at 1.85 Å (145° apart) and 1 Bi at 2.39 Å", "O2": "1 Ga at 1.83 Å, 1 Cr at 1.97 Å (Ga–O–Cr 123°) and 2 Bi at 2.45 and 2.50 Å", "O3": "1 Ga at 1.83 Å, 1 Cr at 1.95 Å (Ga–O–Cr 135°) and 1 Bi at 2.40 Å"}, "shortest_distances_of_other_pairs_Å": {"Bi–Ga": 3.16, "Ga–Cr": 3.34, "Bi–Cr": 3.43, "Cr–Cr": 3.53, "Ga–Ga": 3.96}, "lowest_mixture_of_other_formulas": [{"formula": "Bi6Cr2O15", "space_group": "Ccc2", "share_of_atoms": 0.479, "formation_energy_eV_per_atom": -1.566, "structure_is_from": "the Materials Project"}, {"formula": "Ga2O3", "space_group": "C2/m", "share_of_atoms": 0.312, "formation_energy_eV_per_atom": -2.176, "structure_is_from": "the Materials Project"}, {"formula": "Cr2O3", "space_group": "R-3c", "share_of_atoms": 0.208, "formation_energy_eV_per_atom": -2.375, "structure_is_from": "the Materials Project"}], "energy_above_that_mixture_meV_per_atom": 92}, "structure": {"cell": {"a": 6.667, "b": 8.931, "c": 7.068, "beta": 113.49}, "sites": [["Bi", "4e", 0, 0.3291, 0.25], ["Ga", "4e", 0, 0.6826, 0.25], ["Cr", "4a", 0, 0, 0], ["O", "4e", 0, 0.0615, 0.25], ["O", "8f", 0.1028, 0.2049, 0.5923], ["O", "8f", 0.193, 0.4512, 0.9254]], "relaxed_in": "r²SCAN+U (U = 1 eV on Cr)", "before_relaxation": {"source": "a calculated one from the Alexandria database", "space_group": "C2/c", "cell": {"a": 6.818, "b": 9.141, "c": 7.244, "beta": 114.96}, "sites": [["Bi", "4e", 0, 0.3191, 0.25], ["Ga", "4e", 0, 0.6815, 0.25], ["Cr", "4a", 0, 0, 0], ["O", "4e", 0, 0.0642, 0.25], ["O", "8f", 0.0978, 0.2084, 0.5909], ["O", "8f", 0.2006, 0.4537, 0.9133]]}}, "notes_on_the_results": {"notes": ["Through its 7 O, Bi shares edges with 2 Bi, 1 Ga and 4 Cr, and corners with 4 Ga. Through its 4 O, Ga shares an edge with 1 Bi, and corners with 4 Bi and 4 Cr. Through its 6 O, Cr shares edges with 4 Bi, and corners with 4 Ga and 2 Cr (Cr–O–Cr 145°).", "The formation energy is relative to rhombohedral Bi, α-Ga, Cr's fitted energy and O₂'s fitted energy.", "Occupations of the d shells' natural orbitals, out of 1 for each spin, with U = 1 eV on Cr: Cr, majority 0.95, 0.86, 0.72, 0.38, 0.35 and minority 0.30, 0.28, 0.15, 0.12, 0.11.", "The electrons with a U may settle in several states, and this is the lowest that a search found in this cell.", "It has no gap, as the valence and conduction bands overlap, by at least 0.32 eV.", "With spin–orbit coupling it has no gap, as the valence and conduction bands, of both spins together, overlap by at least 0.34 eV. Without it there is none, as they overlap by at least 0.32 eV. The two overlaps come from different k-points, so a change in them needn't all be the coupling's.", "The crystal comes out as a metal with its U, which suits insulators: a U favours moments, and an order of charges or orbitals that would open a gap can be missed."]}, "run_times": {"relaxation_and_ground_state": ["The learned potential PET-OMat, first guess at the structure, which DFT may not use (16 atoms): 13 s on 4 vCPUs (AMD EPYC).", "r²SCAN+U single point, 13 runs (16 atoms): from 14 s (30 k-points, spin-polarised, light settings) to 29 s (48 k-points, spin-polarised) on 4 vCPUs (AMD EPYC), summing to 4.3 min.", "r²SCAN+U single point, 25 runs (spin-polarised): from 12 s (16 atoms, 144 k-points, light settings) to 65 s (64 atoms, 60 k-points, light settings) on 16 vCPUs, summing to 11 min.", "r²SCAN+U search for the lowest filling of the orbitals, 2 runs (16 atoms, 18 k-points, spin-polarised, light settings): 16 to 73 s each on 4 vCPUs (AMD EPYC).", "r²SCAN+U relaxation, 4 runs (spin-polarised): from 45 s (16 atoms, 100 k-points, 7 steps) to 57 s (16 atoms, 504 k-points, 4 steps) on 16 vCPUs (AMD EPYC), summing to 3.4 min.", "r²SCAN+U single point with band energies, 4 runs (16 atoms, 504 k-points, spin-polarised): from 30 s (bands at 37 k-points) to 58 s (bands at 347 k-points) on 16 vCPUs (AMD EPYC), summing to 2.8 min.", "r²SCAN+U single point with density of states (16 atoms, 120 k-points, 960-point k-mesh for the density of states, spin-polarised): 29 s on 16 vCPUs (AMD EPYC).", "r²SCAN+U+SOC single point with density of states (16 atoms, 120 k-points, 960-point k-mesh for the density of states): 15 min on 16 vCPUs (AMD EPYC).", "r²SCAN+U+SOC single point with band energies (16 atoms, 120 k-points, bands at 18 k-points): 2.1 min on 16 vCPUs (AMD EPYC).", "Together these used 9.8 vCPU-hours."]}}